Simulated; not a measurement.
{"film": "amorphous In–Ga oxide (In:Ga = 3:1)", "defect": "an oxygen vacancy", "method": "Plane-wave PAW DFT in VASP 6.6.1, with the potentials In_d, Ga_d_GW, Zn, O and H, at 450 eV, in a periodic amorphous cell of about 72 metal atoms, made self-consistent at the one k-point (¼, ¼, ¼). Each run begins with a rough one in PBEsol, which in a charged cell gives a BRMIX warning, as it starts from neutral atoms. Every run is a single point at a structure that r²SCAN relaxed in our DFT code, in a cell that a learned potential had quenched. A defect's structure is a minimum from a search about one site. It needn't be the lowest there, nor its charge the stable one. The cell has one defect for about 100 O, and a uniform background cancels any charge. Its O are matched to the perfect film's by the least movement, which also names any vacant site, and a distance from the defect is from the nearest of that site and its H. r²SCAN and LAK are meta-GGAs, and HSE06 is a screened hybrid. A shift is a core electron's binding energy, as XPS sees it, less its element's mean in the perfect cell. An initial-state shift has no hole, and is that of the depth of r²SCAN's 1s level, for the metals too. A shift with the hole comes from the cost in total energy of taking an electron from one atom's O 1s, In 3d, Ga 2p or Zn 2p shell and out of the cell, while the valence electrons relax, without spin, and the atoms and the other core electrons are held. That cost less the 1s level's depth is set against its mean over eight O, or two atoms of that metal, drawn at random from the perfect cell, and the difference is added to the initial-state shift. A defect's cell is aligned with the perfect one on the levels of the half of the atoms that lie furthest from the defect. The atoms described are any hydroxyl's O, the nearest metal to any H on metal and, where electrons are trapped, the nearby metal or pair of metals whose spheres gain most s electrons in r²SCAN. Beside an H, those must also match the metals that hold the electrons in our DFT code. If that leaves no O or no metal, the most changed one is added, which is that within 4 Å whose 1s level the defect moves most, up or down. In, Ga and Zn count as bonded to O within 2.65, 2.35 and 2.5 Å, and to H within 2.45, 2.2 and 2.25, and H to O within 1.3.", "film's_making": "The film is modelled by 8 cubic, periodic and stoichiometric cells of 180 atoms, with no surface and no hydrogen of their own. A learned potential cooled each from a melt, at 10 K/ps from 1,900 to 700 K, at no pressure. r²SCAN relaxed the cells to zero pressure, though a cube keeps a shear stress of about 1 GPa, and aged them: it put a vacancy (neutral, and +2) or a proton at each O, or a hydride beside each metal atom, relaxed, undid that and relaxed again, and kept any form that was over 0.04 eV lower with no O–O or metal–metal bond. A wider search can still find lower ones. A sputtered or ALD film isn't made so, and its structure may differ.", "known_errors": "An initial-state shift can have the wrong sign beside a defect: in our first 450 or so defects, r²SCAN's hole added 0.4 to 1.0 eV at a hydroxyl, and took 0.3 to 1.0 eV from a metal with trapped electrons, 0.2 ± 0.1 from a hydride's metal and 0.1 ± 0.2 from an O beside a vacancy. Beside a charged defect that was alone, with no free carriers, the shifts would be roughly 0.2 eV higher for each positive charge and lower for each negative one, which can be 100% of them, and that isn't added. The few drawn atoms leave the zero of the shifts with a hole unsure by about 0.04 eV, or 8% of a shift of 0.5 eV. In five defects' cells, a cutoff of 600 eV or four k-points moved r²SCAN's shifts by at most 0.01 eV, or 2% of their mean size. Between gases, such shifts were within about 5% of those of PySCF with all electrons, though each metal had only two or three gases. No larger cell was tried, and no second code has repeated a film.", "lab_check": "Against hydroxyls' measured O 1s shifts in eight crystalline hydroxides and oxyhydroxides, r²SCAN's were 14% (0.16 eV) off on average, mostly too small, which passes our bar of 25%. LAK's and HSE06's were 12% off. In amorphous InGaZnO₄, ZnGa₂O₄ and ZnAl₂O₄, seven separations of O 1s from a metal's line, less the same in that metal's own oxide, were 92% (0.23 eV) off in r²SCAN, which misses that bar, though the sources themselves scatter by 0.1 to 0.3 eV. The shifts of metal–metal bonds in GaSe and InSe had the right sign and were 33% too small, but are too few for a test. No shift at a vacancy or a hydride was checked.", "series": "XPS shifts: oxygen vacancies in amorphous In–Ga oxide (In:Ga = 3:1)", "cell": {"name": "cell 4, site 170", "atoms_with_no_defect": "In54 Ga18 O108", "side_Å": 13.26, "film's_density_g/cm³": 6.51}, "charge": "0", "metals_about_the_vacant_site_in_the_perfect_film": "In3", "atoms_within_4_Å_of_the_defect_or_described_below,_by_their_numbers_in_this_cell,_xyz_in_Å": "the vacant site: 0.00 0.00 0.00; In 12: 1.32 -0.86 -0.65; In 23: -0.96 -1.07 1.35; In 20: -1.50 1.40 -0.64; O 98: 2.50 -0.15 1.18; O 121: -2.70 0.14 0.60; O 114: -1.98 -0.17 -2.08; O 128: -0.50 0.59 2.86; O 170: 1.11 -2.74 0.23; O 76: 0.04 2.52 -1.61; O 160: 1.94 0.35 -2.28; O 93: -0.99 2.97 0.93; O 117: -1.92 -2.65 0.04; O 102: 0.47 -2.03 2.71; O 112: 0.29 -2.24 -2.89; In 2: -3.25 -1.41 -1.05; In 19: 1.62 -0.35 3.34; In 0: 0.16 2.66 2.66; In 42: 3.29 1.74 0.58; O 77: 1.84 3.05 1.34; In 24: -0.19 -3.80 -0.85; In 27: 0.78 1.76 -3.44; O 151: 3.23 -1.90 -1.30", "about_this_form": ["This form is a minimum in r²SCAN, but not in HSE06. Relaxing it in HSE06 in our DFT code led to another structure, with a move of 0.6 Å and a formation energy about 0.1 eV lower. All values here, HSE06's included, are at r²SCAN's structure.", "In r²SCAN this form's highest filled level lies over the conduction edge or within 0.3 eV of it, so in a larger cell the band may take its electrons."], "atoms": [{"line": "O 1s of atom 98", "is": "the most changed O within 4 Å", "neighbours_(and_how_many_O_each_metal_has)": "In at 2.14 Å (5 O), In at 2.18 Å (6 O), In at 2.29 Å (4 O), In at 2.34 Å (6 O)", "from_the_defect_Å": 2.76, "in_the_perfect_film": "In at 2.11 Å (5 O), In at 2.11 Å (6 O), In at 2.22 Å (6 O)", "moved_from_there_Å": 0.2, "initial-state_shift_in_r²SCAN_eV": 0.4, "of_which_the_change_from_the_perfect_film_eV": 0.44, "shift_with_the_hole_eV": {"r²SCAN": -0.06, "LAK": -0.07, "HSE06": -0.08}}, {"line": "In 3d of atom 12", "is": "a metal with a share of the trapped electrons", "neighbours": "O at 2.08, 2.12, 2.27 and 2.29 Å; nearest metal In at 3.04 Å", "from_the_defect_Å": 1.71, "in_the_perfect_film": "O at 2.06, 2.06, 2.11, 2.14 and 2.33 Å; nearest metal In at 3.08 Å", "moved_from_there_Å": 0.44, "s_electrons_gained_in_r²SCAN": 0.09, "initial-state_shift_in_r²SCAN_eV": 0.32, "of_which_the_change_from_the_perfect_film_eV": 0.64, "shift_with_the_hole_eV": {"r²SCAN": -0.47, "LAK": -0.51, "HSE06": -0.55}}, {"line": "In 3d of atom 23", "is": "a metal with a share of the trapped electrons", "neighbours": "O at 2.19, 2.20, 2.25, 2.27 and 2.29 Å; nearest metal In at 3.04 Å", "from_the_defect_Å": 1.97, "in_the_perfect_film": "O at 2.07, 2.18, 2.19, 2.25, 2.26 and 2.27 Å; nearest metal In at 3.24 Å", "moved_from_there_Å": 0.1, "s_electrons_gained_in_r²SCAN": 0.07, "initial-state_shift_in_r²SCAN_eV": 0.38, "of_which_the_change_from_the_perfect_film_eV": 0.55, "shift_with_the_hole_eV": {"r²SCAN": -0.33, "LAK": -0.34, "HSE06": -0.42}}], "other_atoms_within_4_Å": {"columns": "the atom (and its neighbours), its distance from the defect in Å, its initial-state shift in r²SCAN, and the change in that from the perfect film, in eV", "rows": ["In 20 (5 O, was 6 O) 2.15 0.15 0.63", "O 121 (In4) 2.77 0.57 0.35", "O 114 (In3) 2.88 0.00 0.17", "O 128 (In4) 2.96 0.02 0.15", "O 170 (In3) 2.96 -0.57 -0.04", "O 76 (In4) 2.99 0.15 0.23", "O 160 (In4) 3.02 0.25 0.13", "O 93 (In4) 3.26 -0.05 0.17", "O 117 (In4) 3.27 0.14 0.00", "O 102 (In4) 3.41 0.21 0.06", "O 112 (In4) 3.67 -0.03 -0.13", "In 2 (5 O) 3.69 -0.10 0.12", "In 19 (6 O) 3.73 0.00 0.13", "In 0 (6 O) 3.76 0.08 0.07", "In 42 (5 O) 3.77 0.10 0.06", "O 77 (In3Ga) 3.80 0.16 0.01", "In 24 (6 O, was 5 O) 3.90 -0.04 -0.09", "In 27 (5 O) 3.95 0.05 0.02", "O 151 (In2Ga) 3.97 -0.79 -0.11"]}, "initial-state_shifts_in_r²SCAN_of_the_cell's_107_O": {"mean_change_from_the_perfect_film_of_the_13_within_4_Å_eV": 0.11, "greatest_eV": {"here": 0.68, "at_the_same_sites_in_the_perfect_film": 0.73}, "number_over_+0.8_eV": {"here": 0, "at_the_same_sites_in_the_perfect_film": 0}}, "mean_seconds_for_one_hole_on_16_vCPUs,_with_the_last_two_starting_from_r²SCAN's_orbitals": {"the start in PBEsol": 280, "r²SCAN": 402, "LAK": 738, "HSE06": 2557}, "run_times": ["r²SCAN ground state, with core levels and field gradients, in VASP, 2 runs (179 to 180 atoms): 552 to 571 s each on 16 vCPUs (AMD EPYC, Intel Xeon).", "single points with a core hole in r²SCAN, then LAK, then HSE06, in VASP, 3 runs (179 atoms): 3,132 to 5,093 s each on 16 vCPUs (AMD EPYC, Intel Xeon).", "LAK ground state, with core levels and field gradients, in VASP (179 atoms): 988 s on 16 vCPUs (AMD EPYC).", "HSE06 ground state, with core levels and field gradients, in VASP (179 atoms): 3,243 s on 16 vCPUs (AMD EPYC)."]}